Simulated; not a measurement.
{"reaction": "[ZnCl(NMe2)]2 → 2 ZnCl(NMe2)", "what": "Splitting the dimer of chloro(dimethylamido)zinc, in the gas", "ligands": {"NMe2": "dimethylamido"}, "about": "Each species is calculated as one uncharged molecule in vacuum, in its lowest form found, whatever its form in a real solid, liquid or vapour. Molecules are chosen to fill series, and some have never been made.", "series": ["Splitting the dimer of Zn(NMe2)Z, in the gas", "Splitting the dimer of ZnClZ, in the gas"], "method": {"program": "The DFT code, in Gaussian basis sets, with all electrons and scalar relativity (X2C).", "structures": "Shapes, conformers and spins were searched with the learned potential OrbMol-v2. The lowest few of each spin were then relaxed in PBE0-D3(BJ), which also gave the harmonic vibrations. That used x2c-TZVPPall on C and H, and the energies' basis on other atoms.", "energies": "Single points on those structures, each with a search for lower electronic states, in x2c-TZVPPall (quadruple zeta from K on) with added diffuse functions, and with no counterpoise correction. Open shells are unrestricted, and so is a singlet where that lowers it. Each species has the spin that is lowest in ωB97M-V, which is the main method. ωB97M(2) is a double hybrid.", "CCSD(T)": "On restricted Hartree–Fock orbitals, in x2c-TZVPPall, plus MP2's change on going to x2c-QZVPPall with added diffuse functions. Hf to Hg instead have cc-pwCVTZ-PP and cc-pwCVQZ-PP, with core potentials. The valence is correlated, with any shells just under it, and the rest is frozen. It isn't extrapolated to a complete basis.", "thermal_terms": "An ideal gas at 1 bar, of rigid rotors with PBE0-D3(BJ)'s unscaled harmonic vibrations. The entropy of modes under about 100 cm⁻¹ is damped by Grimme's formula. Only one conformer counts, so entropies and free energies of floppy molecules are rough. All the methods share these terms, and the spin–orbit shift.", "charges_and_bond_orders": "Intrinsic charges and spin populations come from the DFT code's own form of intrinsic atomic orbitals, and bond orders are Wiberg–Mayer indices in similar orbitals.", "spin_orbit_coupling": "Only degenerate radicals' first-order lowering is counted, from their PBE0 orbitals, or for a free atom from the DFT code's built-in PBE atom."}, "check_against_measurements": "This reaction counts as unchecked, as the check had too few cases like it. On 20 measured enthalpies of splitting dimers (halides of Li, Na, K, Al, Ga, In, Sn and Fe, and Al2Me6), ωB97M-V is off by a mean of 5 kJ/mol (3.1%), and passes the marks that were set beforehand.", "check_of_the_search": "Of 139 random reactions that were searched again, with 2.5 times the effort and other random starts, 0 of 263 species and 2 of 32 saddles came out over 4 kJ/mol lower. The largest fall in a barrier was 41 kJ/mol (13%). The reaction enthalpies moved by a mean of 0.1 kJ/mol (0.04%). That leaves out 1 whose repeat hadn't ended.", "products_less_reactants": {"enthalpy_at_298_K_kJ_per_mol": {"ωB97M-V": 171.1, "PBE0-D3(BJ)": 171.6, "r²SCAN-D4": 173.2, "ωB97M(2)": 179.2, "CCSD(T)": 194.2}, "agreement": "The 5 values agree on its sign. They span 23 kJ/mol, or 14% of ωB97M-V's.", "its_parts_kJ_per_mol": {"ωB97M-V electronic energy": 178.1, "spin–orbit shift": 0.0, "PBE0-D3(BJ) zero-point energy": -7.9, "heating to 298 K": 0.8}, "PBE0-D3(BJ)_entropy_at_298_K_J_per_mol_K": 199, "ωB97M-V_Gibbs_energy_at_1_bar_kJ_per_mol": {"298 K": 112, "500 K": 71, "700 K": 32}, "D3(BJ)_dispersion's_part_of_PBE0's_value_kJ_per_mol": 26.1}, "ceilings_on_the_rate": {"method": "A rough ceiling, as no path was searched: the equilibrium constant, times the rate at which the two products would rejoin if every collision of hard spheres 5 Å across did so, and at most kT/h. A barrier to rejoining, a change of spin or the need to line up makes the real rate lower, perhaps by powers of ten. It's the forward rate alone, in the high-pressure limit, so a small molecule at a reactor's pressure can be far slower, and a surface far faster. The rates aren't checked against measurements, and an error of 10 kJ/mol changes one 8-fold at 300 °C. The methods share their entropies, whose error can be tenfold too, and isn't in the spread.", "200 °C": {"log10_of_the_rate_per_s": {"ωB97M-V": 0.9, "PBE0-D3(BJ)": 0.8, "r²SCAN-D4": 0.7, "ωB97M(2)": 0.0, "CCSD(T)": -1.7}, "spread_across_methods_in_powers_of_ten": 2.6, "in_ωB97M-V": {"set_by": "the products' parting", "ΔH_kJ_per_mol": 168, "log10_of_the_prefactor_of_exp(−ΔH/RT)_per_s": 19.5}}, "300 °C": {"log10_of_the_rate_per_s": {"ωB97M-V": 4.2, "PBE0-D3(BJ)": 4.1, "r²SCAN-D4": 4.0, "ωB97M(2)": 3.4, "CCSD(T)": 2.0}, "spread_across_methods_in_powers_of_ten": 2.1, "in_ωB97M-V": {"set_by": "the products' parting", "ΔH_kJ_per_mol": 167, "log10_of_the_prefactor_of_exp(−ΔH/RT)_per_s": 19.4}}, "400 °C": {"log10_of_the_rate_per_s": {"ωB97M-V": 6.4, "PBE0-D3(BJ)": 6.4, "r²SCAN-D4": 6.2, "ωB97M(2)": 5.8, "CCSD(T)": 4.6}, "spread_across_methods_in_powers_of_ten": 1.8, "in_ωB97M-V": {"set_by": "the products' parting", "ΔH_kJ_per_mol": 165, "log10_of_the_prefactor_of_exp(−ΔH/RT)_per_s": 19.2}}}, "species": [{"species": "[ZnCl(NMe2)]2", "name": "chloro(dimethylamido)zinc dimer", "formula": "C4H12Cl2N2Zn2", "spin": "singlet", "starts_relaxed": {"by the learned potential": 64, "by DFT, until clearly higher": 1}, "in_PBE0-D3(BJ)": {"bonds_to_the_centre": [{"ligand": "Cl", "count": 2, "distances_Å": {"Zn–Cl": 2.12}, "bond_order": 0.45, "relaxed_force_constant_N_per_m": 218, "ligand's_intrinsic_charge_e": -0.72}, {"ligand": "NMe2", "count": 2, "binds": "bridging", "distances_Å": {"Zn–N": [2.005, 2.005]}, "sum_of_those_bonds'_orders": 0.57, "ligand's_intrinsic_charge_e": -0.64}], "angles_degrees": {"Cl–Zn–N": [134], "N–Zn–N": [92]}, "distance_between_the_centres_Å": 2.783, "bond_order_between_the_centres": 0.0, "centre's_charge_e": {"intrinsic": 1.36, "Bader": 1.12}, "dipole_moment_D": 0.16, "highest_filled_level_eV": -7.13, "orbital_gap_eV": 6.13, "zero_point_energy_kJ_per_mol": 440.7, "entropy_at_298_K_J_per_mol_K": 520, "strongest_harmonic_infrared_bands_[cm⁻¹,km/mol]": [[497, 180], [949, 168], [2999, 218], [3053, 91], [3094, 92]], "atoms_Å": "Zn 0.000 0.000 0.000; Cl -1.212 -0.472 -1.674; C 1.652 2.417 -0.077; N 1.727 0.992 0.232; C 2.867 0.403 -0.464; H 2.562 2.941 0.240; H 1.526 2.586 -1.153; H 0.806 2.884 0.434; H 2.772 0.518 -1.551; H 3.808 0.874 -0.157; H 2.945 -0.666 -0.250; Zn 1.623 0.568 2.189; Cl 2.874 0.974 3.852; C -0.095 -1.809 2.305; N -0.124 -0.390 1.963; C -1.252 0.249 2.636; H -1.018 -2.312 1.993; H 0.017 -1.956 3.386; H 0.741 -2.312 1.813; H -1.171 0.157 3.725; H -2.204 -0.201 2.332; H -1.297 1.315 2.396"}}, {"species": "ZnCl(NMe2)", "name": "chloro(dimethylamido)zinc", "formula": "C2H6ClNZn", "spin": "singlet", "starts_relaxed": {"by the learned potential": 24, "by DFT, until clearly higher": 1}, "in_PBE0-D3(BJ)": {"bonds_to_the_centre": [{"ligand": "Cl", "count": 1, "distances_Å": {"Zn–Cl": 2.073}, "bond_order": 0.49, "relaxed_force_constant_N_per_m": 261, "ligand's_intrinsic_charge_e": -0.68}, {"ligand": "NMe2", "count": 1, "distances_Å": {"Zn–N": 1.789}, "bond_order": 0.54, "relaxed_force_constant_N_per_m": 330, "ligand's_intrinsic_charge_e": -0.65}], "angles_degrees": {"Cl–Zn–N": [178]}, "centre's_charge_e": {"intrinsic": 1.34, "Bader": 1.08}, "dipole_moment_D": 2.12, "highest_filled_level_eV": -6.11, "orbital_gap_eV": 5.18, "zero_point_energy_kJ_per_mol": 216.4, "entropy_at_298_K_J_per_mol_K": 359, "strongest_harmonic_infrared_bands_[cm⁻¹,km/mol]": [[1019, 96], [1240, 66], [2963, 236], [2992, 114], [3099, 48]], "atoms_Å": "Zn 0.000 0.000 0.000; Cl -1.458 1.473 -0.031; C 2.401 -1.236 0.896; N 1.230 -1.297 0.061; C 1.257 -2.403 -0.860; H 2.511 -2.154 1.492; H 3.324 -1.120 0.308; H 2.350 -0.399 1.595; H 1.326 -3.362 -0.327; H 0.353 -2.436 -1.472; H 2.117 -2.351 -1.546"}}], "notes_on_the_results": {"remarks": ["The dimer is bridged by 2 NMe2."]}, "run_times": ["search over shapes, conformers and spins, with the learned potential OrbMol-v2, 2 runs (11 to 22 atoms): 38 to 299 s each on 4 vCPUs (AMD EPYC).", "PBE0-D3(BJ) relaxations and vibrations, in the DFT code (22 atoms): 242 s on 16 vCPUs (AMD EPYC).", "single points in four functionals, with PBE0's charges and bond orders, in the DFT code (22 atoms): 138 s on 16 vCPUs (AMD EPYC).", "PBE0-D3(BJ) relaxations and vibrations, in the DFT code (11 atoms): 129 s on 4 vCPUs (AMD EPYC).", "single points in four functionals, with PBE0's charges and bond orders, in the DFT code (11 atoms): 94 s on 4 vCPUs (AMD EPYC).", "CCSD(T) in a triple-zeta basis, and MP2 in a quadruple-zeta one, in the DFT code (22 atoms): 52 s on one H200.", "CCSD(T) in a triple-zeta basis, and MP2 in a quadruple-zeta one, in the DFT code (11 atoms): 59 s on 16 vCPUs (AMD EPYC)."]}